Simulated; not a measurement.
{"formula": "NpI2Cl3", "space_group": "Imm2", "property": "Mössbauer parameters", "of": {"nucleus": "237Np"}, "method": {"name": "r²SCAN+rVV10", "program": "dft", "known_error": "In our tests its isomer shifts missed 6 measured ones by 6 mm/s on average, of a range of 92."}, "notes": ["The parameters are for atoms at rest. They are calculated with harder PAW data than usual. Velocities are for the γ ray of 59.54 keV. The coupling is eQVzz, for the ground level's tabulated quadrupole moment Q of +3886 mb (Stone, IAEA, INDC(NDS)-0833, 2021).", "The isomer shift is against NpAl₂, from the density at the nucleus by a straight line that is fitted to the measured shifts of 6 sites. So few sites, of which only one is in a metal, make the known error itself unsure. The one of Np(VI) was missed by 16 mm/s when it was left out of the fit. We haven't compared this nucleus's calculated couplings with measured ones.", "Spin–orbit coupling is left out, which can move the gradients at and beside Np and I. In our tests it moved some heavy elements' by next to nothing, and Bi's in Bi₂Se₃ by over half.", "The gradients are those of the magnetic state, whose order, uneven filling of the orbitals or slight distortion can give a site a gradient or an asymmetry that the structure's symmetry forbids.", "The remaining notes are on the crystal's structure and ground state.", "A partly filled 5f shell has several states in r²SCAN, and a calculation can end in one that is up to 0.1 eV per atom above the lowest, with another gap and another ranking of the magnetic orders.", "The ground state's moments on neptunium are the spins alone, without the orbital moments that spin–orbit coupling brings. The real moments on neptunium, and their order, may be quite different, or they may vanish.", "r²SCAN puts the filled 5f levels of neptunium too high and the empty ones too low, so the real gap may be much wider than r²SCAN's, as it was by 1.5 to 2 eV in our tests of three dioxides.", "r²SCAN+rVV10 can choose the wrong magnetic order, or give one to a crystal that really has none."], "values": {"sites": {"Np": {"isomer_shift_mm_per_s": -15, "quadrupole_coupling_mm_per_s": null}}}, "structure": {"cell": {"a": 5.36, "b": 7.674, "c": 12.971}, "sites": [["Np", "2a", 0, 0, 0], ["I", "4d", 0, 0.2552, 0.162], ["Cl", "2b", 0, 0.5, 0.4965], ["Cl", "4d", 0, 0.236, 0.8709]], "relaxed_in": "r²SCAN+rVV10", "starting_structure": "a calculated one from the Alexandria database"}, "ground_state": {"method": "r²SCAN+rVV10", "program": "dft", "energy_above_hull_meV_per_atom": 314, "magnetic_order": "antiferromagnetic"}, "notes_on_the_results": {"notes": ["At Np the calculation gives a quadrupole coupling eQVzz of +30.15 mm/s, from Vzz = +15.4 along a (towards a neighbouring Cl) and η = 0.64, with Vzz in 10²¹ V/m².", "No quadrupole coupling is given as a value, since the f shell may be partly filled, and this calculation can't be relied on for which of its orbitals are filled.", "No hyperfine field is given, since at Np it usually comes mostly from the 5f electrons' orbital moment, which needs spin–orbit coupling."]}, "run_times": {"this_property": ["r²SCAN+rVV10 single point with electric field gradients (12 atoms, 96 k-points, spin-polarised, 800 eV cutoff): 5.4 min on 16 vCPUs (Intel Xeon)."]}}